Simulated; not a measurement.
{"formula": "KZnF3", "space_group": "Pm-3m", "property": "relaxed structure and ground state", "method": {"name": "B3LYP", "program": "dft", "in_general": "The crystal is relaxed with density functional theory in a plane-wave PAW code, using B3LYP, a hybrid functional that was fitted to molecules, with a fifth of exact exchange, with spin. DFT starts from a learned potential's guess (PET-MAD or PET-OMat) where that lies near the starting structure, and from the starting structure too where the guess goes far. A few collinear magnetic orders are tried wherever a moment survives, and the relaxation keeps the starting symmetry unless such an order lowers it. All this is at 0 K, for perfectly ordered crystals, without zero-point energy, spin–orbit coupling, a Hubbard U or long-range dispersion forces. Here r²SCAN relaxes each crystal first and searches its magnetic orders. B3LYP then relaxes it again on a coarser k-mesh, and its energy is corrected to the usual mesh by the change that r²SCAN shows between the two. In HSE06, where we tested it, that leaves an error of about 2 meV per atom in an insulator, and up to 20 in a metal. Where both functionals give a crystal no moments and a gap of over 0.15 eV, and r²SCAN shows that the coarser mesh displaces its structure, that is corrected in the same way."}, "structure": {"cell": {"a": 4.106}, "sites": [["K", "1a", 0, 0, 0], ["Zn", "1b", 0.5, 0.5, 0.5], ["F", "3c", 0, 0.5, 0.5]], "relaxed_in": "B3LYP", "starting_structure": "a measured one from the Crystallography Open Database", "before_relaxation": {"space_group": "Pm-3m", "cell": {"a": 4.05}, "sites": [["K", "1a", 0, 0, 0], ["Zn", "1b", 0.5, 0.5, 0.5], ["F", "3c", 0, 0.5, 0.5]]}}, "values": {"volume_Å3_per_atom": 13.85, "density_g_per_cm3": 3.87, "formation_energy_eV_per_atom": -2.813, "band_gap_eV": 6.37, "least_direct_gap_eV": 7.85, "magnetic_order": "none"}, "measured": ["Measured at an unlisted temperature: a = 4.050 Å (Wyckoff, The Structure of Crystals, second edition, 1931; COD 5910077). Cells that old were often given in kX units, and so may be 0.2% too short. The relaxed volume is 4.2% larger."], "notes_on_the_results": {"notes": ["Relaxed KZnF₃: space group Pm-3m, 5 atoms in the primitive cell, 13.85 Å³ per atom, 3.87 g/cm³", "Neighbours: K has 12 F at 2.90 Å [KF₁₂ cuboctahedron]. Zn has 6 F at 2.05 Å [ZnF₆ octahedron]. F has 2 Zn at 2.05 Å (180° apart) and 4 K at 2.90 Å. The shortest K–Zn distance is 3.56 Å.", "Formation energy: −2.813 eV per atom, from bcc K (space group Im-3m), hcp Zn (space group P6_3/mmc) and F₂ molecules.", "Magnetism: no moments.", "r²SCAN had relaxed the crystal to 13.25 Å³ per atom.", "Band gap (B3LYP): 6.37 eV, indirect, from R to Γ. The least direct gap is 7.85 eV, at Γ. On this structure r²SCAN's gap is 4.52 eV, and its least direct gap is 6.23 eV."]}, "run_times": {"this_calculation": ["r²SCAN single point, 4 runs (5 atoms): from 1 s (54 k-points) to 2 s (9×9×9 k-mesh) on 4 vCPUs, summing to 7 s.", "r²SCAN relaxation (5 atoms, 128 k-points, 4 steps): 3 s on 4 vCPUs (Intel Xeon).", "B3LYP relaxation (5 atoms, 54 k-points, 5 steps): 11 s on 16 vCPUs (AMD EPYC).", "r²SCAN single point with band energies, 2 runs (5 atoms, 128 k-points): 2 s (bands at 49 k-points) and 4 s (bands at 4 k-points) on 4 vCPUs (AMD EPYC).", "B3LYP single point with band energies (5 atoms, 5×5×5 k-mesh, bands at 1 k-point): 4 s on 16 vCPUs (AMD EPYC).", "Together these used 5.1 vCPU-minutes."]}}